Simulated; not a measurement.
{"material": "amorphous Si₅₉C₃₃H₈ at 2.323 g/cm³", "family": "covalent amorphous films", "design": {"base": "Si", "second": "C", "second_percent": 33, "third": "H", "third_percent": 8, "fourth": null, "fourth_percent": 0, "packing": 95}, "nominal_atomic_percent": {"C": 33.0, "H": 8.0, "Si": 59.0}, "method": "One cell of this glass, which learned potentials quenched from the melt and DFT then relaxed. One cell's values scatter about the glass's. Springs hindered gas molecules from forming while it was hot, and where there is Si they also hinder any O from bonding to C or H. The density is an input. So fast a quench leaves far more dangling bonds than a real film has, and the composition may really crystallise or unmix. VASP then calculated the cells in r²SCAN+rVV10 at one k-point, without spin. A cell counts as relaxed if no force is over 0.15 eV/Å. A learned potential proposes how the ions follow a strain or a field, and directions in which it slides are pinned. That can leave one cell's modulus a fifth too high. The moduli are Voigt's averages, an upper bound. Neighbours are counted within 0.4 Å of the sum of their covalent radii but not across four-membered rings, and their means are over the atoms other than hydrogen. The mean bond length averages each kind of bond's median, and leaves out bonds to hydrogen. The formation energy is from the elements' crystals and molecules, whose runs had their own cutoff and k-meshes, with no correction. The electrons' responses are plain r²SCAN's. The spectrum is of independent electrons on a finer mesh, with the empty bands raised by HSE06's shift. The index is at 633 nm, from ε∞ in a finite field, with that spectrum's dispersion. A defect's absorption can pull a cell's index below √ε∞.", "check_against_measurements": {"summary": "Against measurements on deposited films, at their measured densities, this method's mean error, and its root-mean-square error in a change, were: Young's modulus 15% high and 31% (9 cases, and 4 with no value); index 31% high and 76% (10 cases, and 7 with no value); dielectric constant κ 4% low and 23% (13 cases, and 1 with no value). Over amorphous materials of all sorts, they were 1% high and 2% for 50 bond lengths, and 1% high and 13% for 53 coordination numbers. The index did no better than predicting no change. No formation energy or thermal conductivity was compared.", "properties": {"Young's modulus": {"bar": "missed, with an error in a change of 31%, against a bar of 22% and 143% for predicting no change", "least_change_taken_as_resolved": "37%"}, "dielectric constant κ": {"bar": "missed, with an error in a change of 23%, against a bar of 15% and 40% for predicting no change", "least_change_taken_as_resolved": "27%"}, "mean bond length": {"bar": "missed, with an error in a change of 2.7% among films, against a bar of 2% and 22% for predicting no change", "least_change_taken_as_resolved": "4%"}, "mean coordination number": {"bar": "missed, with an error in a change of 13% (15% among films), against a bar of 10% and 69% for predicting no change", "least_change_taken_as_resolved": "17%"}}, "failed": {"refractive index": "an error in a change of 76%, against a bar of 3.5% and 18% for predicting no change"}}, "atoms_in_the_cell": {"C": 35, "H": 8, "Si": 63}, "density_g_per_cm3": 2.323, "youngs_modulus_gpa": 132.821, "mean_coordination": 3.878, "mean_bond_length_angstrom": 2.036, "formation_energy_ev_per_atom": 0.254, "pressure_gpa": -3.596, "bulk_modulus_gpa": 77.923, "shear_modulus_gpa": 54.618, "failures": [], "structure_from_the_learned_potential": {"cubic_cell_side_angstrom": 11.625, "positions_angstrom": {"C": [[5.072, 11.11, 11.106], [5.955, 7.151, 10.982], [1.026, 3.895, 11.276], [10.014, 6.843, 3.176], [3.093, 6.235, 10.976], [5.733, 7.363, 4.28], [5.551, 0.717, 2.259], [10.19, 2.098, 11.347], [8.107, 4.756, 10.856], [10.271, 6.466, 0.615], [7.281, 6.319, 1.806], [5.322, 9.104, 1.637], [2.853, 10.903, 1.235], [5.394, 4.356, 0.458], [10.917, 3.88, 2.453], [0.831, 8.248, 10.755], [3.652, 3.569, 9.505], [1.24, 5.612, 8.776], [10.026, 1.099, 2.749], [4.341, 6.365, 2.163], [1.162, 6.303, 1.718], [8.075, 0.166, 0.777], [8.821, 7.308, 9.762], [6.69, 1.929, 10.34], [7.981, 10.395, 9.831], [7.726, 3.172, 1.966], [1.441, 1.106, 10.383], [1.126, 1.646, 1.779], [11.093, 2.934, 8.679], [11.301, 10.956, 0.527], [3.78, 2.177, 0.213], [2.918, 8.542, 3.418], [8.384, 3.15, 4.616], [0.511, 10.535, 3.397], [8.315, 8.753, 0.88]], "H": [[5.708, 10.3, 4.109], [3.125, 8.365, 9.273], [5.38, 6.75, 6.996], [6.669, 5.809, 8.643], [3.897, 6.055, 8.331], [7.297, 4.722, 6.503], [4.638, 4.021, 6.936], [3.107, 11.15, 3.983]], "Si": [[0.734, 3.949, 3.79], [11.259, 1.485, 9.858], [5.373, 1.666, 3.979], [10.851, 9.847, 4.729], [5.094, 3.024, 10.813], [4.231, 2.9, 7.84], [2.633, 8.025, 5.243], [8.508, 10.723, 8.178], [9.95, 7.533, 8.259], [7.096, 1.484, 1.609], [3.055, 5.371, 9.329], [8.944, 7.173, 1.771], [7.683, 1.342, 4.953], [4.071, 9.685, 0.34], [1.003, 1.945, 5.099], [2.068, 5.184, 0.511], [0.186, 0.789, 3.207], [8.658, 4.196, 6.191], [3.831, 3.71, 1.349], [7.898, 1.101, 7.274], [1.2, 6.092, 4.892], [8.181, 10.294, 1.924], [2.42, 2.6, 2.924], [0.151, 7.615, 0.778], [11.583, 2.94, 0.901], [2.757, 8.085, 10.693], [10.976, 5.698, 2.158], [8.385, 2.978, 10.323], [11.616, 4.473, 9.771], [2.569, 6.77, 2.842], [2.123, 0.153, 8.865], [6.023, 10.516, 2.674], [4.254, 0.558, 0.896], [9.178, 11.386, 3.805], [11.5, 10.993, 8.74], [7.216, 4.679, 0.868], [6.766, 3.626, 3.598], [4.652, 8.061, 2.967], [2.367, 10.276, 3.029], [0.733, 5.21, 6.992], [7.186, 6.324, 9.938], [9.377, 2.9, 2.987], [9.682, 5.801, 10.665], [10.164, 6.017, 6.487], [6.059, 5.951, 3.152], [6.959, 11.592, 10.85], [2.415, 2.649, 10.664], [11.188, 9.756, 10.667], [2.494, 1.576, 6.962], [1.375, 0.257, 0.511], [9.886, 0.639, 0.835], [9.252, 2.899, 8.127], [8.893, 8.989, 10.701], [0.373, 7.162, 9.307], [4.817, 7.304, 5.74], [10.351, 9.698, 7.184], [5.976, 1.481, 8.556], [4.459, 11.451, 9.389], [0.608, 2.928, 7.202], [11.242, 9.72, 1.928], [4.727, 6.106, 0.233], [10.778, 7.401, 4.641], [6.628, 7.933, 0.811]]}}, "structure_relaxed_by_dft": {"cubic_cell_side_angstrom": 11.625, "positions_angstrom": {"C": [[5.049, 11.136, 11.103], [5.944, 7.183, 10.966], [1.022, 3.893, 11.27], [10.13, 7.003, 3.117], [3.108, 6.235, 10.961], [5.738, 7.369, 4.269], [5.484, 0.727, 2.258], [10.165, 2.079, 11.34], [8.113, 4.759, 10.846], [10.299, 6.496, 0.594], [7.316, 6.33, 1.804], [5.332, 9.104, 1.61], [2.841, 10.885, 1.234], [5.414, 4.359, 0.448], [10.924, 3.903, 2.456], [0.868, 8.237, 10.701], [3.651, 3.573, 9.503], [1.24, 5.598, 8.76], [10.013, 1.092, 2.745], [4.362, 6.348, 2.179], [1.199, 6.307, 1.707], [8.035, 0.176, 0.843], [8.797, 7.315, 9.755], [6.674, 1.921, 10.311], [7.99, 10.433, 9.881], [7.738, 3.187, 1.971], [1.433, 1.091, 10.401], [1.117, 1.635, 1.78], [11.09, 2.911, 8.682], [11.266, 10.914, 0.541], [3.759, 2.188, 0.206], [2.933, 8.546, 3.431], [8.386, 3.132, 4.628], [0.488, 10.498, 3.404], [8.333, 8.779, 0.906]], "H": [[5.559, 10.31, 4.094], [3.178, 8.364, 9.218], [5.375, 6.604, 6.917], [6.644, 5.787, 8.63], [3.897, 6.069, 8.308], [7.248, 4.651, 6.55], [4.614, 4.024, 6.918], [3.06, 11.19, 4.008]], "Si": [[0.755, 3.918, 3.817], [11.253, 1.469, 9.871], [5.305, 1.71, 3.97], [10.841, 9.845, 4.812], [5.086, 3.009, 10.81], [4.231, 2.901, 7.832], [2.665, 8.102, 5.304], [8.533, 10.768, 8.232], [9.924, 7.525, 8.25], [7.087, 1.48, 1.734], [3.07, 5.368, 9.315], [8.977, 7.205, 1.757], [7.644, 1.304, 4.91], [4.084, 9.691, 0.317], [0.853, 1.9, 5.133], [2.09, 5.174, 0.502], [0.162, 0.777, 3.191], [8.624, 4.17, 6.217], [3.844, 3.713, 1.346], [7.907, 1.093, 7.24], [1.264, 6.118, 4.913], [8.112, 10.293, 1.967], [2.459, 2.586, 2.926], [0.21, 7.593, 0.724], [11.578, 2.936, 0.897], [2.809, 8.083, 10.64], [11.02, 5.724, 2.14], [8.377, 2.963, 10.322], [11.611, 4.463, 9.768], [2.584, 6.771, 2.861], [2.135, 0.188, 8.85], [5.952, 10.539, 2.676], [4.22, 0.571, 0.884], [9.17, 11.358, 3.817], [11.526, 10.993, 8.74], [7.234, 4.676, 0.867], [6.766, 3.634, 3.607], [4.66, 8.066, 2.942], [2.38, 10.277, 3.04], [0.708, 5.185, 6.972], [7.161, 6.319, 9.922], [9.386, 2.907, 2.998], [9.671, 5.819, 10.662], [10.122, 6.01, 6.467], [6.083, 5.951, 3.15], [6.934, 11.623, 10.892], [2.412, 2.645, 10.659], [11.196, 9.743, 10.647], [2.51, 1.577, 6.945], [1.367, 0.251, 0.522], [9.854, 0.629, 0.856], [9.246, 2.877, 8.134], [8.897, 8.996, 10.714], [0.348, 7.115, 9.315], [4.921, 7.461, 5.789], [10.349, 9.697, 7.222], [5.973, 1.489, 8.521], [4.447, 11.422, 9.336], [0.607, 2.897, 7.215], [11.4, 9.64, 1.887], [4.733, 6.107, 0.232], [10.835, 7.423, 4.678], [6.65, 7.921, 0.812]]}}, "run_times": ["melt and quenches on learned NEPs in LAMMPS, and an anneal on PET-MAD-S 1.6, 6 runs (103 to 108 atoms): 4,305 to 4,948 s each on 4 vCPUs (AMD EPYC).", "r²SCAN+rVV10 relaxation in VASP, 6 runs (103 to 108 atoms): 347 to 825 s each on 16 vCPUs (AMD EPYC, Intel Xeon).", "r²SCAN response to a field in VASP, 3 runs (103 to 105 atoms): 1,563 to 2,139 s each on 16 vCPUs (AMD EPYC).", "r²SCAN+rVV10 force constants in VASP, 3 runs (103 to 105 atoms): 415 to 915 s each on 16 vCPUs (AMD EPYC, Intel Xeon).", "r²SCAN+rVV10 elastic constants in VASP, 6 runs (103 to 108 atoms): 831 to 1,764 s each on 16 vCPUs (AMD EPYC, Intel Xeon).", "HSE06 levels in VASP, 4 runs (103 to 108 atoms): 100 to 107 s each on 16 vCPUs (AMD EPYC).", "r²SCAN optical spectrum in VASP, 4 runs (103 to 108 atoms): 448 to 660 s each on 16 vCPUs (AMD EPYC).", "r²SCAN response to a field in VASP, with no result: 8,386 s on 16 vCPUs (AMD EPYC)."]}